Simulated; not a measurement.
{"conductor": "TiAl (L10)", "space_group": "P4/mmm (123)", "shape": "a free-standing wire along [100]", "atoms_in_the_bare_cut's_repeat": "Al10Ti10", "nominal_diameter_nm_at_r²SCAN's_lattice": 1.01, "series": ["The wires of TiAl (L10) along [100]"], "about": "The ballistic conductance counts the channels that are open along the current, with the atoms at rest. It's the most that this perfect periodic structure could pass, with ideal contacts, and isn't a resistivity: a real line conducts far less once it's longer than a mean free path, and roughness can scatter its surface's states most.", "method": "Plane-wave PAW DFT in VASP, in r²SCAN, PBEsol and RPBE, at 450 eV, with the datasets Al and Ti_pv, about 11 Å of vacuum and no dipole correction. The structure is r²SCAN's, and in PBEsol and RPBE it's scaled evenly to that method's own bulk volume, without being relaxed again. The self-consistent run, which gives the work function, has a Gaussian smearing of 0.06 eV, and k-points that span 60 Å or more. In its fixed potential we took the bands and their slopes at 48 k-points in r²SCAN, on a mesh that is 3 times as fine near the Fermi level. Our own script then continued each level linearly across its cell of that mesh, found the chemical potential at 300 K, and averaged the number of open channels over the electrons' energies. The bulk's values are calculated likewise, along the same direction. The nominal diameter and cross-section are those of a cylinder that holds the conductor's atoms at the bulk's mean volume for an atom. The excess energy is at 0 K, over as much of the bulk crystal as its atoms make. 1 fΩ m² is 10⁻¹⁵ Ω m², and one quantum is 77.5 µS.", "structure_found_by": "Of the round cuts of about this diameter through the crystal, we took the one that breaks the fewest bonds for its girth and keeps near the formula, by a count of bonds and not by DFT. It keeps r²SCAN's bulk lattice along its axis, in the shortest repeat. PBEsol relaxed all its atoms, both as cut and from a shaken start with no symmetry. The shaken one ended no lower, to within 7 meV, so r²SCAN then relaxed the other. Longer repeats and other packings weren't searched, so it needn't be the lowest form, and a real wire might reconstruct or break up. r²SCAN's relaxation has 0.1 eV of smearing, and k-points that span 80 Å or more. With those it also tried a start with parallel moments and one with mixed signs. The cell is 0.697 eV lower with moments, so it was relaxed again with them, and the other methods start from those. Each method's final run also started from larger moments, whose state is taken, with no further relaxation, if it's over 3 meV lower. r²SCAN was also searched again with its final run's settings, from parallel and mixed moments, and the lowest settled state is taken if it's over 3 meV lower, in that method alone and with no further relaxation. Another magnetic order may be lower still.", "tests": "Our sums gave free electrons' exact conductance within 1% in one, two and three dimensions, but they can miscount at a node or a small gap, usually upwards, unless the mesh there is very fine. Several metals' bulk conductances are within about 1% of those that a second code, our DFT code, gave by another method, and CoSi's and CuAl2's within 3%. A finer mesh moved most tested bulks' by at most about 1%. In six wires, of Cu, Ru, Mo, NiAl, CoSi and NbAs, a cutoff of 600 eV, 5 Å more vacuum or denser k-points in the self-consistent run moved r²SCAN's conductance by at most 1.3%, its excess energy by 0.2% and its work function by 0.09 eV (2%). Two other settings matter more. ", "lab_check": "The conductance hasn't been checked against measurements. The work functions missed our check, on 24 clean faces of ten elements, in films of 1.5 nm or more, against Derry, Kern and Worth's recommended values (as arXiv:1902.07811 quotes them). On average r²SCAN's were 0.28 eV (5.9%) off, PBEsol's 0.20 eV (4.2%) and RPBE's 0.41 eV (8.7%), mostly too low, where our mark was 5%. Their changes between faces were 38 to 43% off, against a mark of 35%, though about 89% had the right sign.", "doubts": ["Its planes and directions are indexed in the four-atom, face-centred cell.", "Some of these results are doubtful; see the notes after them."], "results": {"r²SCAN": {"ballistic_conductance_along": {"[100]": {"in_quanta_of_2e2_over_h": 1.86, "per_area_of_the_cross_section_per_fOhm_m2": 0.178, "the_bulk's_per_fOhm_m2": 0.853, "over_the_bulk's": 0.209, "quanta_with_the_chemical_potential_shifted_by_eV": {"-0.2": 3.26, "-0.1": 2.68, "+0.1": 2.75, "+0.2": 3.47}, "percent_in_the_up_spin": 64, "conductivity_over_the_bulk's_if_all_states_had_one_lifetime": 0.077}}, "density_of_states_at_the_chemical_potential_per_eV_and_atom_of_the_conductor": 0.553, "the_bulk's_density_of_states": 0.778, "work_function_eV": 3.57, "excess_energy_eV_per_atom": 0.873, "excess_energy_per_nominal_surface_J_m2": 2.21, "moments_in_the_atoms'_spheres_muB": {"least": -1.4, "most": 1.53, "sum": 2.81}}, "PBEsol": {"lengths_scaled_by": 0.9942, "ballistic_conductance_along": {"[100]": {"in_quanta_of_2e2_over_h": 3.74, "per_area_of_the_cross_section_per_fOhm_m2": 0.363, "the_bulk's_per_fOhm_m2": 0.895, "over_the_bulk's": 0.405, "quanta_with_the_chemical_potential_shifted_by_eV": {"-0.2": 3.7, "-0.1": 3.7, "+0.1": 3.9, "+0.2": 4.79}, "percent_in_the_up_spin": 61, "conductivity_over_the_bulk's_if_all_states_had_one_lifetime": 0.148}}, "density_of_states_at_the_chemical_potential_per_eV_and_atom_of_the_conductor": 1.03, "the_bulk's_density_of_states": 0.891, "work_function_eV": 3.57, "excess_energy_eV_per_atom": 0.916, "excess_energy_per_nominal_surface_J_m2": 2.34, "moments_in_the_atoms'_spheres_muB": {"least": -0.72, "most": 0.96, "sum": 2.77}}, "RPBE": {"lengths_scaled_by": 1.0112, "ballistic_conductance_along": {"[100]": {"in_quanta_of_2e2_over_h": 3.28, "per_area_of_the_cross_section_per_fOhm_m2": 0.307, "the_bulk's_per_fOhm_m2": 0.849, "over_the_bulk's": 0.362, "quanta_with_the_chemical_potential_shifted_by_eV": {"-0.2": 3.14, "-0.1": 3.35, "+0.1": 2.9, "+0.2": 3.29}, "percent_in_the_up_spin": 62, "conductivity_over_the_bulk's_if_all_states_had_one_lifetime": 0.139}}, "density_of_states_at_the_chemical_potential_per_eV_and_atom_of_the_conductor": 1.04, "the_bulk's_density_of_states": 0.905, "work_function_eV": 3.46, "excess_energy_eV_per_atom": 0.793, "excess_energy_per_nominal_surface_J_m2": 1.96, "moments_in_the_atoms'_spheres_muB": {"least": -1.08, "most": 1.23, "sum": 2.93}}}, "agreement_on_the_conductance_per_area": {"[100]": {"range_across_methods_as_percent_of_their_mean": 65, "it_is": "below the bulk's in every method"}}, "inside_the_wire": {"about": "In r²SCAN. The shares of the conductance along [100] weigh each state by its projections on the atoms' spheres, which favour d orbitals.", "a_bond_joins_atoms_of_the_ideal_cut_within_A": 3.37, "percent_of_the_bulk's_bonds_lost": 28, "mean_change_in_a_bond's_length_percent": -1.6, "widest_distance_across_between_nuclei_A": 8.7, "percent_of_atoms_that_lost_a_bond": 80, "percent_of_the_conductance_on_those": 84}, "structure_in_r²SCAN": {"repeat_A": [[3.9766, 0.0, 0.0]], "currents'_directions": {"[100]": [1.0, 0.0, 0.0]}, "atoms_A": [["Al", 0.0, 5.017, 8.521], ["Ti", 1.988, 4.999, 10.483], ["Al", 1.988, 6.943, 8.54], ["Al", 1.988, 3.001, 8.567], ["Ti", 1.988, 4.91, 6.534], ["Ti", 0.0, 6.964, 10.69], ["Ti", 0.0, 3.028, 10.576], ["Ti", 0.0, 7.101, 6.48], ["Ti", 0.0, 2.928, 6.61], ["Al", 0.0, 4.951, 12.545], ["Al", 0.0, 8.93, 8.616], ["Al", 1.988, 6.821, 12.566], ["Al", 0.0, 0.983, 8.642], ["Ti", 1.988, 8.772, 10.525], ["Al", 1.988, 3.121, 12.552], ["Al", 0.0, 5.056, 4.693], ["Ti", 1.988, 1.128, 10.567], ["Ti", 1.988, 8.917, 6.697], ["Al", 1.988, 6.89, 4.675], ["Ti", 1.988, 1.04, 6.725]], "their_moments_muB": [0.01, -0.35, -0.02, 0.0, -0.58, 0.62, -0.49, 0.69, 0.4, -0.01, -0.04, 0.0, -0.01, 1.3, -0.05, 0.04, -1.39, 1.29, -0.04, 1.53]}, "notes_on_the_results": {"doubts": ["It has moments in r²SCAN, unlike the bulk in these runs. r²SCAN tends to overestimate a metal's moments, so they may be too large or spurious."]}, "run_times": ["r²SCAN relaxation of a bulk crystal, in VASP (2 atoms): 24 s on 16 vCPUs (AMD EPYC).", "r²SCAN bands of a bulk crystal, in VASP (2 atoms): 629 s on 16 vCPUs (Intel Xeon).", "PBEsol relaxation of a bulk crystal, in VASP, 2 runs (2 atoms): 21 to 22 s each on 16 vCPUs (AMD EPYC).", "PBEsol bands of a bulk crystal, in VASP (2 atoms): 284 s on 16 vCPUs (AMD EPYC).", "RPBE relaxation of a bulk crystal, in VASP, 2 runs (2 atoms): 9 to 23 s each on 16 vCPUs (AMD EPYC).", "RPBE bands of a bulk crystal, in VASP (2 atoms): 62 s on 16 vCPUs (AMD EPYC).", "PBEsol relaxation of a wire, in VASP, 2 runs (20 atoms): 299 to 403 s each on 32 vCPUs (AMD EPYC).", "r²SCAN relaxation of a wire, in VASP, 2 runs (20 atoms): 903 to 2,030 s each on 32 vCPUs (AMD EPYC).", "r²SCAN single point of a wire, in VASP, 5 runs (20 atoms): 706 to 4,499 s each on 32 vCPUs (AMD EPYC, Intel Xeon).", "r²SCAN relaxation of a wire, in VASP, which ended unfinished (20 atoms): 2,140 s on 32 vCPUs (AMD EPYC).", "r²SCAN bands of a wire, in VASP (20 atoms): 2,190 s on 32 vCPUs (AMD EPYC).", "r²SCAN single point of a bulk crystal, in VASP (2 atoms): 91 s on 16 vCPUs (AMD EPYC).", "PBEsol bands of a wire, in VASP (20 atoms): 902 s on 32 vCPUs (AMD EPYC).", "PBEsol single point of a wire, in VASP (20 atoms): 223 s on 32 vCPUs (AMD EPYC).", "PBEsol single point of a bulk crystal, in VASP (2 atoms): 31 s on 16 vCPUs (AMD EPYC).", "RPBE bands of a wire, in VASP (20 atoms): 1,365 s on 32 vCPUs (AMD EPYC).", "RPBE single point of a wire, in VASP (20 atoms): 269 s on 32 vCPUs (AMD EPYC).", "RPBE single point of a bulk crystal, in VASP (2 atoms): 29 s on 16 vCPUs (AMD EPYC)."]}